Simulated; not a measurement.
{"formula": "C8H10CdClN5O2S2", "space_group": "P2_1", "property": "spin–orbit splittings at the band edges", "method": {"name": "r²SCAN with spin–orbit coupling", "program": "dft", "known_error": "In our tests on 11 semiconductors with no atom heavier than tellurium, r²SCAN's split-off energies were typically 5% under the measured ones (in Carrier and Wei, arXiv:cond-mat/0403409), while its gaps are usually too narrow, and its spin splittings have had only one test against measurement (Sakano et al., arXiv:1205.3005)."}, "notes": ["The bands, and so the gap, were made self-consistent with spin–orbit coupling, with no atom moved.", "The remaining notes are on the crystal's structure and ground state.", "The gap in r²SCAN+rVV10 is typically 20 to 30% too narrow, by our tests."], "structure": {"cell": {"a": 6.927, "b": 10.2, "c": 9.261, "beta": 106.72}, "sites": [["Cd", "2a", 0.0765, -0.0009, 0.436], ["C", "2a", 0.0117, 0.7584, 0.9627], ["C", "2a", 0.0399, 0.6641, 0.8663], ["C", "2a", 0.0718, 0.5864, 0.2824], ["C", "2a", 0.084, 0.715, 0.3683], ["C", "2a", 0.2231, 0.5901, 0.8772], ["C", "2a", 0.2819, 0.213, 0.2516], ["C", "2a", 0.3908, 0.4351, 0.7922], ["C", "2a", 0.4059, 0.6051, 0.9817], ["O", "2a", -0.0014, 0.723, 0.4706], ["O", "2a", 0.173, 0.8103, 0.3268], ["N", "2a", 0.0864, 0.4724, 0.3814], ["N", "2a", 0.1271, 0.1392, 0.2545], ["N", "2a", 0.2158, 0.494, 0.7705], ["N", "2a", 0.425, 0.3355, 0.7081], ["N", "2a", 0.4648, 0.2059, 0.3532], ["H", "2a", 0.0209, 0.3924, 0.3218], ["H", "2a", 0.0769, 0.0858, 0.8008], ["H", "2a", 0.1133, 0.793, 0.0671], ["H", "2a", 0.1857, 0.5843, 0.222], ["H", "2a", 0.2349, 0.4499, 0.4271], ["H", "2a", 0.3055, 0.2907, 0.6354], ["H", "2a", 0.4514, 0.6725, 0.0752], ["H", "2a", 0.4727, 0.1508, 0.4466], ["H", "2a", 0.4334, 0.8136, 0.2963], ["H", "2a", 0.4475, 0.7874, 0.6325], ["S", "2a", 0.2307, 0.3181, 0.0969], ["S", "2a", 0.4253, 0.9928, 0.0493], ["Cl", "2a", 0.4243, 0.0138, 0.6303]], "relaxed_in": "r²SCAN+rVV10", "starting_structure": "a measured one from the Crystallography Open Database"}, "values": {"r²SCAN_gap_without_the_coupling_eV": 2.56, "r²SCAN_gap_with_the_coupling_eV": 2.56, "valence_top_at": "Γ", "conduction_bottom_at": "Γ", "valence_spin_splitting_meV": 0, "valence_spin_splitting_coefficient_α_eV_Å": "under 0.05", "conduction_spin_splitting_meV": 0, "conduction_spin_splitting_coefficient_α_eV_Å": "under 0.05"}, "ground_state": {"method": "r²SCAN+rVV10", "program": "dft", "energy_above_hull_meV_per_atom": 170, "magnetic_order": "none"}, "notes_on_the_results": {"notes": ["Without the coupling, neither edge is a threefold level that lies clear of the other bands, so no split-off energy is given.", "Spins at the valence edge: the band's two branches lie within 1 meV of each other. Near Γ they have no splitting that is linear in k, or one with a coefficient under 0.05 eV Å.", "Spins at the conduction edge: the band's two branches lie within 1 meV of each other. Near Γ they have no splitting that is linear in k, or one with a coefficient under 0.05 eV Å."]}, "run_times": {"this_property": ["r²SCAN single point, 2 runs (58 atoms): 12 s (20 k-points) and 33 s (72 k-points) on 16 vCPUs (AMD EPYC).", "r²SCAN single point with band energies, 2 runs (58 atoms, 20 k-points): 16 s (bands at 5 k-points) and 37 s (bands at 50 k-points) on 16 vCPUs (AMD EPYC).", "r²SCAN+SOC single point with band energies (58 atoms, 20 k-points, with a search for the band edges over many further k-points): 2.5 min on 16 vCPUs (AMD EPYC).", "Together these used 67 vCPU-minutes."]}}